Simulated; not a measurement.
{"formula": "Nb2VAuN", "space_group": "P4/mmm", "property": "Bader charges", "method": {"name": "r²SCAN, with Bader's analysis of the density", "program": "our DFT code", "known_error": "In our tests on over 100 crystals, our DFT code's and VASP's mean charges of an element differed by 0.01 e in the median, and by about 0.3 e at most, in perchlorates, where our DFT code's match a calculation with all the electrons."}, "notes": ["A Bader charge is not an oxidation state: in a salt it's usually smaller, and in an alloy it also counts how the atoms share the space.", "Our own script averages the atoms' charges, and gives any maximum of the density on a bond between two like atoms of a non-metal or metalloid to those atoms.", "Electrons between the atoms, as in an electride, count as an atom's unless the density has a maximum there.", "The values leave out spin–orbit coupling.", "The remaining notes are on the crystal's structure and ground state.", "r²SCAN can give a metal moments that are too large, or that the real one lacks, and can choose the wrong order."], "structure": {"cell": {"a": 4.229, "c": 4.052}, "sites": [["Nb", "2e", 0, 0.5, 0.5], ["V", "1a", 0, 0, 0], ["Au", "1c", 0.5, 0.5, 0], ["N", "1b", 0, 0, 0.5]], "relaxed_in": "r²SCAN", "starting_structure": "a calculated one from the Alexandria database"}, "values": {"mean_charges_e": {"Nb": 1.27, "V": 1.07, "Au": -1.73, "N": -1.89}, "mean_basin_volumes_Å3": {"Nb": 13.8, "V": 11.0, "Au": 24.0, "N": 9.8}}, "ground_state": {"method": "r²SCAN", "program": "our DFT code", "energy_above_hull_meV_per_atom": 67, "magnetic_order": "antiferromagnetic"}, "run_times": {"this_property": ["Our DFT code, r²SCAN single point with Bader charges (10 atoms, 576 k-points, spin-polarised): 49 s on 4 vCPUs (AMD EPYC)."]}}